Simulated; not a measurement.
{"formula": "CaCr(PO4)2", "space_group": "C2/m", "property": "relaxed structure and formation energy", "method": {"name": "r²SCAN+U (U = 1 eV on Cr)", "program": "dft", "known_error": "On oxides and halides with a U in our tests, it missed measured formation enthalpies by 0.03 eV per atom and volumes by 1% on average. Its competing phases and elements may have used any of our builds. Put on one zero, their energies agreed within 0.13 meV per atom in nine of ten, but about one magnetic run in fifty ended in another state."}, "notes": ["The hull is built from a list of measured and predicted phases of these elements, in the same method. Most of those were relaxed by a learned potential and then loosely by DFT, which in a few left the potential's cell as it was.", "The energies of the metals with a U, and of O₂, F₂ and Cl₂, each have a shift that is fitted to measured formation enthalpies.", "A label such as O1 counts that element's sites, in the structure's order.", "Through its 6 O, Ca shares edges with 2 Cr, and corners with 6 P. Through its 6 O, Cr shares edges with 2 Ca, and corners with 6 P. Through its 4 O, P shares corners with 3 Ca and 3 Cr.", "The formation energy is relative to fcc Ca, Cr's fitted energy, black P (measured enthalpies usually start from red P or else from white P, which lies higher) and O₂'s fitted energy.", "Our list of phases has no other structure of this formula, so none was compared.", "r²SCAN+U can choose the wrong magnetic order, or give one to a crystal that really has none."], "caution": "Some of these results are doubtful; see the notes after them.", "structure": {"cell": {"a": 7.754, "b": 5.186, "c": 6.99, "beta": 93.07}, "sites": [["Ca", "2a", 0, 0, 0], ["Cr", "2c", 0, 0, 0.5], ["P", "4i", 0.3665, 0, 0.7227], ["O", "4i", 0.2345, 0, 0.5476], ["O", "4i", 0.292, 0, 0.9164], ["O", "8j", 0.0221, 0.2539, 0.2971]], "relaxed_in": "r²SCAN+U (U = 1 eV on Cr)", "before_relaxation": {"source": "a calculated one from the Alexandria database", "space_group": "C2/m", "cell": {"a": 7.925, "b": 5.246, "c": 7.1, "beta": 92.18}, "sites": [["Ca", "2a", 0, 0, 0], ["Cr", "2c", 0, 0, 0.5], ["P", "4i", 0.3618, 0, 0.723], ["O", "4i", 0.2337, 0, 0.5499], ["O", "4i", 0.2856, 0, 0.9151], ["O", "8j", 0.0276, 0.2548, 0.296]]}}, "values": {"formation_energy_eV_per_atom": -2.642, "energy_above_hull_meV_per_atom": 13, "band_gap_eV": 0.27, "gap_is_direct": false, "least_direct_gap_eV": 0.41, "density_g_per_cm3": 3.34, "volume_Å3_per_atom": 11.69, "magnetic_order": "ferromagnetic", "kind_of_order_is_decided_in_this_method": false, "net_moment_μB_per_formula_unit": 2.0, "dimensions_of_bonding": 3, "is_polar": false, "nearest_neighbours_Å": {"P–O": 1.5, "Cr–O": 1.83, "Ca–O": 2.37}, "neighbours": {"Ca": "6 O (2 at 2.37 and 4 at 2.46 Å) [4 more O at 3.09 Å]", "Cr": "6 O (2 at 1.83 and 4 at 1.95 Å) [CrO₆ octahedron, angles 85 to 95°]", "P": "4 O (1 at 1.50 and 3 at 1.55 Å)", "O1": "1 P at 1.55 Å and 1 Cr at 1.83 Å (P–O–Cr 139°)", "O2": "1 P at 1.50 Å and 1 Ca at 2.37 Å", "O3": "1 P at 1.55 Å, 1 Cr at 1.95 Å (P–O–Cr 134°) and 1 Ca at 2.46 Å"}, "shortest_distances_of_other_pairs_Å": {"Ca–Cr": 3.49}, "lowest_mixture_of_other_formulas": [{"formula": "CrPO4", "space_group": "Imma", "share_of_atoms": 0.5, "formation_energy_eV_per_atom": -2.47, "structure_is_from": "the Materials Project"}, {"formula": "Ca2P2O7", "space_group": "P4_1", "share_of_atoms": 0.458, "formation_energy_eV_per_atom": -3.098}, {"formula": "O2", "share_of_atoms": 0.042}], "energy_above_that_mixture_meV_per_atom": 13}, "notes_on_the_results": {"notes": ["A learned potential took the relaxation's first steps, and DFT finished it. Its relaxation looked for no distortion of lower symmetry, except any that an order of spins or orbitals brings. A separate calculation of its harmonic phonons, in the same method, gave an imaginary mode. That may mean that the crystal would distort at 0 K, but in a metal or a magnet it can also be only an error of that calculation. These values are for the structure as given.", "The relaxed crystal is itself among the listed phases, one from Alexandria.", "The magnetic order is undecided, since the lowest states are too close to rank with confidence.", "The gap depends on the order: in r²SCAN+U and on the same k-points, another state, with opposed spins and no net moment, has a gap that is 0.29 eV wider.", "Occupations of the d shells' natural orbitals, out of 1 for each spin, with U = 1 eV on Cr: Cr, majority 0.98, 0.97, 0.46, 0.37, 0.34 and minority 0.31, 0.28, 0.18, 0.13, 0.10.", "The electrons with a U may settle in several states, and this is the lowest that a search found in this cell.", "The band gap is indirect, from a point near k = (0, 0.49, 0.5) to Γ. Both edges of the gap belong to the majority spin. The least direct gap within one spin lies at a point near k = (0.01, 0.21, 0.06). Here k is in the reciprocal axes of the conventional cell.", "In our tests on oxides of tetravalent or pentavalent Cr, so narrow a gap in r²SCAN with a U was typically a quarter of HSE06's. So it may be several times too narrow, though the only one that we could set against measurement was too wide."]}, "run_times": {"relaxation_and_ground_state": ["The learned potential PET-OMat, first guess at the structure, which DFT may not use (12 atoms): 18 s on 4 vCPUs (AMD EPYC).", "r²SCAN+U single point, 15 runs (12 atoms): from 5 s (48 k-points, spin-polarised, light settings) to 22 s (60 k-points, spin-polarised) on 4 vCPUs, summing to 3.0 min.", "r²SCAN+U single point, 18 runs (spin-polarised): from 4 s (12 atoms, 196 k-points, light settings) to 20 s (24 atoms, 144 k-points) on 16 vCPUs (AMD EPYC), summing to 3.4 min.", "r²SCAN+U search for the lowest filling of the orbitals, 2 runs (12 atoms, spin-polarised, light settings): 5 s (24 k-points) and 21 s (18 k-points) on 4 vCPUs (AMD EPYC).", "r²SCAN+U relaxation, 2 runs (spin-polarised): 15 s (12 atoms, 128 k-points, 7 steps) and 47 s (24 atoms, 96 k-points, 6 steps) on 16 vCPUs.", "r²SCAN+U single point with band energies, 3 runs (12 atoms, 288 k-points, spin-polarised): from 7 s (bands at 30 k-points) to 15 s (bands at 236 k-points) on 16 vCPUs (AMD EPYC), summing to 33 s.", "Together these used 95 vCPU-minutes."]}}